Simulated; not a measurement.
{"formula": "BiSn3Te4", "space_group": "R-3m", "property": "Mössbauer parameters", "of": {"nucleus": "119Sn"}, "method": {"name": "r²SCAN+rVV10", "program": "dft", "known_error": "In our tests its isomer shifts missed 27 measured ones by 0.12 mm/s on average, and its splittings were typically a quarter off, and too large for tin(II)."}, "notes": ["The parameters are for atoms at rest. Velocities are for the γ ray of 23.87 keV. The splitting has the sign of eQVzz, for the excited level's tabulated quadrupole moment Q of −132 mb (Stone, IAEA, INDC(NDS)-0833, 2021). A site's number counts its element's sites in the structure's order.", "The isomer shift is against CaSnO₃ or SnO₂, from the density at the nucleus by a straight line that is fitted to the measured shifts of 27 sites. How well it ranks similar crystals hasn't been tested.", "Spin–orbit coupling is left out, which can move the gradients at and beside Bi, Sn and Te. In our tests it moved some heavy elements' by next to nothing, and Bi's in Bi₂Se₃ by over half."], "caution": "Some of these results are doubtful; see the notes after them.", "values": {"sites": {"Sn1": {"isomer_shift_mm_per_s": 3.42, "quadrupole_splitting_mm_per_s": 0.06}, "Sn2": {"isomer_shift_mm_per_s": 3.36, "quadrupole_splitting_mm_per_s": null}}, "mean_isomer_shift_mm_per_s": 3.38}, "structure": {"cell": {"a": 4.589, "c": 41.88}, "sites": [["Bi", "3a", 0, 0, 0], ["Sn", "3b", 0, 0, 0.5], ["Sn", "6c", 0, 0, 0.2491], ["Te", "6c", 0, 0, 0.1249], ["Te", "6c", 0, 0, 0.3755]], "relaxed_in": "r²SCAN+rVV10", "starting_structure": "a calculated one from the Materials Project"}, "ground_state": {"method": "r²SCAN+rVV10", "program": "dft", "energy_above_hull_meV_per_atom": 69, "magnetic_order": "none"}, "notes_on_the_results": {"notes": ["At Sn1, a coarser mesh of k-points changes the quadrupole splitting by 0.02 mm/s.", "So its gradient, in 10²¹ V/m², isn't given as a value: Vzz = −0.72 along c and η = 0.", "At Sn2 the calculation gives a quadrupole splitting of −0.01 mm/s, from Vzz = +0.122 along c and η = 0 (a coarser mesh of k-points changes it by 0.03 mm/s), with Vzz in 10²¹ V/m². The mesh changes the quadrupole splitting by more than its size, so it isn't given as a value.", "By Löwdin's projections, Sn1's valence shell holds 1.87 s and 2.01 p electrons, of which the p orbital along the axis of Vzz holds 0.67 electrons, and the two across it 0.67 each on average; Sn2's valence shell holds 1.86 s and 2.05 p electrons, of which the p orbital along the axis of Vzz holds 0.68 electrons, and the two across it 0.68 each on average. These counts move charge from anions to cations, so they compare only between sites with like neighbours, and to about 0.03 electron. In our tests an imbalance of under 0.2 electron followed the gradient poorly. In a few test crystals an s electron was worth about +3.6 mm/s of shift, and a p electron −0.4."]}, "run_times": {"this_property": ["r²SCAN+rVV10 single point with electric field gradients, 2 runs (8 atoms): 15 s (784 k-points) and 23 s (1,682 k-points) on 16 vCPUs (Intel Xeon).", "r²SCAN+rVV10 single point (8 atoms, 432 k-points): 34 s on 4 vCPUs (Intel Xeon).", "Together these used 12 vCPU-minutes."]}}